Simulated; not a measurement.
{"formula": "C10H14Br2ClN", "space_group": "P-1", "property": "spin–orbit splittings at the band edges", "method": {"name": "r²SCAN with spin–orbit coupling", "program": "dft", "known_error": "In our tests on 11 semiconductors with no atom heavier than tellurium, r²SCAN's split-off energies were typically 5% under the measured ones (in Carrier and Wei, arXiv:cond-mat/0403409), while its gaps are usually too narrow, and its spin splittings have had only one test against measurement (Sakano et al., arXiv:1205.3005)."}, "notes": ["The bands, and so the gap, were made self-consistent with spin–orbit coupling, with no atom moved.", "The crystal has an inversion, which with time reversal keeps every level twofold, so no band's spins are split.", "Coordinates of k are in the reciprocal axes of the conventional cell.", "The remaining notes are on the crystal's structure and ground state.", "In a crystal of molecules, the gap in r²SCAN+rVV10 was typically 35 to 45% narrower than by G₀W₀ in our tests."], "caution": "The crystal's structure or ground state is in some doubt; see the notes after the results.", "values": {"r²SCAN_gap_without_the_coupling_eV": 3.93, "r²SCAN_gap_with_the_coupling_eV": 3.93, "valence_top_at": "near k = (0.33, 0.5, 0)", "conduction_bottom_at": "Γ", "valence_spin_splitting_meV": 0, "valence_spin_splitting_coefficient_α_eV_Å": 0, "conduction_spin_splitting_meV": 0, "conduction_spin_splitting_coefficient_α_eV_Å": 0}, "structure": {"cell": {"a": 5.09, "b": 8.833, "c": 13.283, "alpha": 83.34, "beta": 84.27, "gamma": 86.41}, "sites": [["C", "2i", 0.0436, 0.0392, 0.3288], ["C", "2i", -0.057, 0.2959, 0.9145], ["C", "2i", 0.0346, 0.1778, 0.3686], ["C", "2i", 0.0865, 0.8601, 0.12], ["C", "2i", 0.1312, 0.2874, 0.9973], ["C", "2i", 0.2505, 0.8542, 0.2109], ["C", "2i", 0.2394, 1.0057, 0.2523], ["C", "2i", 0.2158, 0.288, 0.3324], ["C", "2i", 0.4126, 0.1178, 0.2121], ["C", "2i", 0.3971, 0.2575, 0.2508], ["H", "2i", 0.057, 0.2146, 0.065], ["H", "2i", 0.1717, 0.7693, 0.271], ["H", "2i", 0.2317, 0.3981, 0.4606], ["H", "2i", 0.0145, 0.3725, 0.8478], ["H", "2i", 0.0986, 0.0449, 0.6412], ["H", "2i", 0.1732, 0.9374, 0.0563], ["H", "2i", 0.1108, 0.0896, 0.8585], ["H", "2i", 0.0458, 0.4977, 0.3743], ["H", "2i", 0.2508, 0.6554, 0.0584], ["H", "2i", 0.3261, 0.2392, -0.0288], ["H", "2i", 0.159, 0.3992, 1.0211], ["H", "2i", 0.4558, 0.8175, 0.1896], ["H", "2i", 0.3814, 0.4892, 0.3564], ["H", "2i", 0.5596, 0.0976, 0.1496], ["N", "2i", 0.2182, 0.4259, 0.3817], ["Br", "2i", 0.2348, 0.7809, 0.5278], ["Br", "2i", 0.3749, 0.5908, 0.8117], ["Cl", "2i", 0.2837, 0.3524, 0.6159]], "relaxed_in": "r²SCAN+rVV10", "starting_structure": "a measured one from the Crystallography Open Database"}, "ground_state": {"method": "r²SCAN+rVV10", "program": "dft", "energy_above_hull_meV_per_atom": 129, "magnetic_order": "none"}, "notes_on_the_results": {"notes": ["Without the coupling, neither edge is a threefold level that lies clear of the other bands, so no split-off energy is given.", "The remaining notes are on the crystal's structure and ground state.", "The crystal's relaxation moved far from the starting structure.", "Its volume ends 9% smaller and its cell's c ends 11% shorter than in the measured structure from which it began. The calculation leaves out thermal and zero-point expansion."]}, "run_times": {"this_property": ["r²SCAN single point, 2 runs (56 atoms): 9 s (20 k-points) and 21 s (84 k-points) on 16 vCPUs (Intel Xeon).", "r²SCAN single point with band energies, 3 runs (56 atoms, 20 k-points): from 12 s (bands at 17 k-points) to 24 s (bands at 42 k-points) on 16 vCPUs (Intel Xeon), summing to 60 s.", "r²SCAN+SOC single point with band energies (56 atoms, 20 k-points, with a search for the band edges over many further k-points): 19 s on 16 vCPUs (AMD EPYC).", "Together these used 29 vCPU-minutes."]}}